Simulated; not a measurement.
{"formula": "NaLi2CoH6", "space_group": "P-3m1", "property": "electric field gradients and quadrupole couplings", "method": {"name": "r²SCAN", "program": "dft", "known_error": "In our tests on 74 crystals, 83 quadrupole couplings of various elements lay typically 10% from the measured ones, and within 25% four times in five, though small ones can be far off."}, "notes": ["The gradients are for atoms at rest. Vzz is the tensor's principal value of largest size. A coupling is the size of eQVzz/h, for the isotope's tabulated quadrupole moment Q (Stone, IAEA, INDC(NDS)-0833, 2021).", "Our tests had no ²H.", "The remaining notes are on the crystal's structure and ground state.", "The gap in r²SCAN is typically 20 to 30% too narrow, by our tests."], "structure": {"cell": {"a": 4.63, "c": 5.579}, "sites": [["Na", "1a", 0, 0, 0], ["Li", "2d", "1/3", "2/3", 0.4391], ["Co", "1b", 0, 0, 0.5], ["H", "6i", 0.1541, 0.8459, 0.6611]], "relaxed_in": "r²SCAN", "starting_structure": "a calculated one from the Alexandria database"}, "values": {"sites": {"Na": {"Vzz_1e21_V_per_m2": -3.32, "asymmetry": 0.0, "Vzz_axis": "along c", "isotope": "23Na", "quadrupole_coupling_size_MHz": 8.35, "highest_NQR_line_MHz": 4.17}, "Li": {"Vzz_1e21_V_per_m2": 0.194, "asymmetry": 0.0, "isotope": "7Li", "quadrupole_coupling_size_MHz": 0.187, "highest_NQR_line_MHz": 0.094}, "Co": {"Vzz_1e21_V_per_m2": 2.9, "asymmetry": 0.0, "isotope": "59Co", "quadrupole_coupling_size_MHz": 29.5, "highest_NQR_line_MHz": 6.31}, "H": {"Vzz_1e21_V_per_m2": 1.02, "asymmetry": 0.34, "isotope": "2H", "quadrupole_coupling_size_MHz": 0.071, "highest_NQR_line_MHz": 0.059}}}, "ground_state": {"method": "r²SCAN", "program": "dft", "energy_above_hull_meV_per_atom": 34, "magnetic_order": "none"}, "run_times": {"this_property": ["r²SCAN single point with electric field gradients (10 atoms, 448 k-points): 5 s on 4 vCPUs (Intel Xeon)."]}}